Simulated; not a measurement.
{"formula": "ScV2", "space_group": "I4/mmm", "property": "magnetocrystalline anisotropy and orbital moments", "method": {"name": "r²SCAN with spin–orbit coupling, in the projected form, by second variation, summed by tetrahedra", "program": "dft", "known_error": "On 20 ferromagnetic metals in our tests, given their measured structures and orders, it had the measured easy direction for 16 and the anisotropy constant within a factor of two for 10, but another order can reverse its sign. r²SCAN has no unique form for spins that can tilt. On 60 random magnets with small cells, in the DFT code but with smearing, older PAW data and coarser k-meshes, the spin–orbit part in its multicollinear form, which we trust less, differed from the projected form's by a median of 21%, and had the other sign for 6. In the projected form, second variation came within 10% of self-consistent runs for 56 of the 58 of those that had both."}, "notes": ["In the calculated order, spins are opposed in all of the V–V pairs at 2.55 Å and in none at 3.28 Å. The real crystal's pattern can be another.", "The anisotropy is for 0 K, and includes the dipolar energy. We haven't tested the orbital moments against measurements.", "The remaining notes are on the crystal's structure and ground state.", "r²SCAN can give a metal moments that are too large, or that the real one lacks, and can choose the wrong order.", "r²SCAN's large moments on V made several metals' volumes over 5% too large in our tests."], "values": {"anisotropy_constant_MJ_per_m3": 0.23, "anisotropy_energy_meV_per_magnetic_atom": 0.037, "easy_axis": "c", "direction_is_clear_of_the_k_point_error": true, "orbital_moments_μB": {"spins along c": {"V": -0.022}, "spins along a": {"V": -0.019}}}, "structure": {"cell": {"a": 3.277, "c": 9.722}, "sites": [["Sc", "2a", 0, 0, 0], ["V", "4e", 0, 0, 0.3049]], "relaxed_in": "r²SCAN", "starting_structure": "a calculated one from the Alexandria database"}, "ground_state": {"method": "r²SCAN", "program": "dft", "energy_above_hull_meV_per_atom": null, "magnetic_order": "antiferromagnetic"}, "notes_on_the_results": {"notes": ["Spin–orbit coupling is added to the collinear state by second variation. In r²SCAN the spin moments within atomic spheres are V ±1.52 μB.", "The easy axis is c. Spins at right angles to it, along a, cost 0.0375 meV per magnetic atom more, so K = 0.230 MJ/m³, to within about 0.056 from the k-points and how they are summed.", "In meV per magnetic atom, the energy along a less that along c is made of +0.042 from spin–orbit coupling in second variation with smearing, +0.002 from removing the smearing and −0.006 from the dipolar fields between the atoms (without a sample's shape). Half the change in each element's spin–orbit energy is Sc −0.002, V +0.045. That splits what two elements cause together equally between them, and would add up to the first part if second order were exact.", "Orbital moments are means over a site's atoms, projected on orthogonalised (Löwdin) atomic orbitals, in second variation, and positive where parallel to the atom's spin.", "The dipolar part is summed over the spin density of the run without spin–orbit coupling. It leaves out each atom's field on itself, taking an atom to be all the points that lie nearest to it. With touching spheres as the atoms, it would be −0.004 meV per magnetic atom, in place of −0.006.", "In its projected form, r²SCAN sees the spin density only along the direction that is being tested, so a tilt of the spins away from that direction has no exchange field.", "The finest k-mesh has 6,912 points. The directions' energies are summed on it by tetrahedra, which have no smearing but converge more slowly with the k-mesh. The density, the spin and orbital moments and the elements' shares have a Gaussian smearing of 0.1 eV. The PAW data and the cutoff, of 429 eV, are the defaults of the DFT code.", "The remaining notes are on the crystal's structure and ground state.", "The energy above the hull isn't given."]}, "run_times": {"this_property": ["r²SCAN single point (3 atoms, 864 k-points, spin-polarised): 11 s on 4 vCPUs (Intel Xeon).", "NumPy and SciPy, dipolar sum over the spin density: 1 s on 4 vCPUs (Intel Xeon).", "r²SCAN single point with force-theorem magnetic anisotropy, continued from the converged state (3 atoms, 864 k-points, 6,912-point k-mesh for the non-self-consistent bands, spin-polarised): 70 s on 4 vCPUs (Intel Xeon).", "Together these used 5.5 vCPU-minutes."]}}